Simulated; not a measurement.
{"material": "NbB on CdZnTe₂(001)", "family": "metallic compounds on III–V and II–VI semiconductors", "design": {"semiconductor": "CdZnTe2", "face": "(001)", "contact": "NbB"}, "name": "NbB on CdZnTe₂(001)", "semiconductor": "CdZnTe2", "semiconductor_face": "(001)", "contact": "NbB", "contact_structure": "relaxed from COD 1511254", "contact_space_group": "Cmcm", "spin": "none, so any magnetic order is left out", "terminating_element": null, "segregated_element": null, "method": "Periodic cells of alternating semiconductor and contact, each with two interfaces and its own orientation of the contact, which takes the strain. The learned potential PET-MAD chose each cell's endings and arrangement. Our DFT code then relaxed all but the semiconductor's middle in r²SCAN (PAW, 480 eV). A barrier joins r²SCAN's Fermi level to the bulk's HSE06 band edges through the electrostatic potential in that middle, with spin–orbit coupling in the valence edge. It and the interface energy are means of the cell's two interfaces. The interface energy is against the bulk semiconductor and the strained contact, whose strain energy is the learned potential's, at the chemical potentials given, which are in the middle of any range that is left free, and against the pure element for any added atoms. That with no reservoir has each cell at the potentials that favour it least, of those that the two crystals allow with the difference between the two mixed elements held as given. A relaxation has settled once its forces are under 0.12 eV/Å and the next step promises under 0.03 eV, or once they are under 0.35 eV/Å and two steps have gained under 0.03 eV.", "check_against_measurements": {"summary": "This method failed its comparison with measurements on such contacts. Against 47 published barriers of cleanly laid contacts on III–V crystals, nearly all pure metals and two on an antimony-covered face, it was 0.30 eV off (root mean square), and 0.19 eV too low on average. The difference between two contacts on one crystal was 0.22 eV off, which is worse than the 0.17 eV of predicting none, though the difference between two semiconductors under one metal did beat that. These compounds, the ordered alloys and interface energies are unchecked. So these values are this method's, and aren't known to be a real contact's.", "properties": {}}, "notes": ["every interface is clean and at 0 K; the search lets the outer 3 to 4 Å of each crystal mix, which for a reactive metal can take up most or all of the contact, as that may be only 11 Å thick", "the search is short and can miss the lowest arrangement, and the barriers have no image lowering or band bending", "the k-mesh is shifted to leave out the zone's centre, so states at a band's very edge aren't sampled; a negative barrier means that the Fermi level lies in the band, and its size is rough", "VASP supplied the band edges' small steps from the k-mesh to the true extrema, and the spin–orbit shift", "the two mixed elements' chemical potentials differ as the energies of formation of CdTe and ZnTe do, or as nearly as the contact allows", "CdZnTe₂ is an ordered crystal, which stands for the alloy with equal parts", "a parent compound's calculated gap is 0.2 to 0.4 eV too narrow, so this crystal's is probably narrower than the real alloy's", "the comparison with measurements above has no II–VI crystal; in a separate one, electron barriers on ZnS, ZnTe and CdTe were nearly 0.4 eV too low"], "caution": "Some of these results are doubtful; see the notes after them.", "electron_barrier_eV": 1.04, "hole_barrier_eV": 0.43, "hse06_band_gap_eV": 1.48, "interface_energy_J_per_m2": 1.53, "interface_energy_with_no_reservoir_J_per_m2": 2.21, "values_are": "means over the cells", "cells_without_a_result": 0, "barrier_standard_error_eV": 0.31, "barrier_standard_error_is": "from the difference between a cell's two interfaces", "chemical_potentials_against_the_elements_eV": {"Cd": -0.56, "Zn": -0.56, "Te": -0.56, "Nb": -0.85, "B": -0.85}, "cells": [{"contact_face": "(010)", "contact_strains_percent": [-0.2, -4.2], "area_angstrom2": 39.9, "formula": "B24Cd8Nb24Te18Zn7", "electron_barrier_eV": 0.95, "hole_barrier_eV": 0.53, "interface_energy_J_per_m2": 1.2, "rough_electron_barriers_at_the_semiconductors_upper_and_lower_faces_from_the_field_in_its_middle_eV": [1.56, 0.34], "k_mesh": [4, 4, 1], "largest_force_eV_per_angstrom": 0.062, "relaxation_settled": true, "thickest_mixed_layer_angstrom": 0.0, "contact_atoms": 48, "contact_atoms_over_3.6_angstrom_from_the_semiconductors": 35, "structure_from_the_learned_potential": {"lattice_angstrom": [[4.468, 4.468, 0.0], [-4.468, 4.468, 0.0], [-1.484, -1.087, 40.473]], "species": ["Nb", "Nb", "Nb", "Nb", "B", "B", "B", "B", "B", "B", "B", "B", "Nb", "Nb", "Nb", "Nb", "Te", "Te", "Cd", "Cd", "Te", "Te", "Zn", "Zn", "Te", "Te", "Cd", "Cd", "Te", "Te", "Zn", "Zn", "Te", "Te", "Cd", "Cd", "Te", "Te", "Zn", "Zn", "Te", "Te", "Cd", "Cd", "Te", "Te", "Zn", "Te", "Te", "Nb", "Nb", "Nb", "Nb", "B", "B", "B", "B", "B", "B", "B", "B", "Nb", "Nb", "Nb", "Nb", "Nb", "Nb", "Nb", "Nb", "B", "B", "B", "B", "B", "B", "B", "B", "Nb", "Nb", "Nb", "Nb"], "cartesian_positions_angstrom": [[1.5, 5.579, -16.957], [-0.73, 7.807, -16.957], [-0.725, 3.339, -16.954], [-2.968, 5.582, -16.951], [-2.969, 3.34, -16.159], [-0.726, 5.579, -16.155], [-0.726, 1.109, -16.153], [1.501, 3.342, -16.145], [-1.848, 4.457, -15.277], [2.62, 4.462, -15.276], [0.387, 6.693, -15.224], [0.389, 2.226, -15.162], [-1.845, 2.23, -14.366], [-4.082, 4.45, -14.349], [0.379, 4.464, -14.348], [-1.837, 6.689, -14.344], [2.608, 4.43, -12.329], [-1.864, 4.49, -12.326], [0.488, 6.687, -12.164], [2.171, 2.246, -10.143], [0.278, 6.7, -9.299], [-0.369, 2.232, -9.366], [0.01, 0.1, -7.831], [0.01, 4.365, -7.832], [2.234, 4.468, -6.376], [-2.234, 4.468, -6.376], [2.234, 2.234, -4.653], [2.234, 6.702, -4.653], [0.0, 6.702, -2.929], [0.0, 2.234, -2.929], [0.0, 0.0, -1.464], [0.0, 4.468, -1.464], [2.234, 4.468, 0.0], [-2.234, 4.468, 0.0], [2.234, 2.234, 1.724], [2.234, 6.702, 1.724], [0.0, 6.702, 3.447], [0.0, 2.234, 3.447], [0.0, 0.0, 4.912], [0.0, 4.468, 4.912], [2.234, 4.468, 6.376], [-2.234, 4.468, 6.376], [2.247, 2.234, 8.131], [2.245, 6.702, 8.134], [0.01, 6.905, 9.861], [0.012, 2.03, 9.86], [0.016, 4.467, 10.45], [2.184, 4.484, 12.652], [-2.153, 4.483, 12.654], [0.02, 4.486, 14.612], [0.018, 0.018, 14.612], [-2.215, 2.254, 14.615], [2.253, 2.255, 14.615], [0.018, 2.253, 15.436], [0.018, 6.722, 15.436], [2.257, 4.489, 15.542], [-2.222, 4.488, 15.542], [-1.097, 1.139, 16.417], [1.137, 3.368, 16.42], [-3.333, 3.368, 16.418], [-1.1, 5.607, 16.418], [1.131, 1.141, 17.208], [-1.095, 3.366, 17.208], [3.374, 3.366, 17.208], [1.132, 5.609, 17.208], [-1.099, 1.138, 19.078], [-3.331, 3.374, 19.077], [1.137, 3.374, 19.077], [-1.099, 5.605, 19.078], [3.37, 3.373, 19.862], [1.136, 5.607, 19.862], [1.136, 1.139, 19.861], [-1.098, 3.373, 19.862], [0.019, 0.022, 20.869], [-2.214, 2.256, 20.869], [2.253, 2.256, 20.867], [0.02, 4.49, 20.867], [0.021, 6.725, 21.653], [2.252, 4.489, 21.654], [-2.216, 4.489, 21.654], [0.02, 2.257, 21.653]]}, "structure_relaxed_in_r2scan": {"lattice_angstrom": [[4.468, 4.468, 0.0], [-4.468, 4.468, 0.0], [-1.482, -1.09, 40.476]], "species": ["Nb", "Nb", "Nb", "Nb", "B", "B", "B", "B", "B", "B", "B", "B", "Nb", "Nb", "Nb", "Nb", "Te", "Te", "Cd", "Cd", "Te", "Te", "Zn", "Zn", "Te", "Te", "Cd", "Cd", "Te", "Te", "Zn", "Zn", "Te", "Te", "Cd", "Cd", "Te", "Te", "Zn", "Zn", "Te", "Te", "Cd", "Cd", "Te", "Te", "Zn", "Te", "Te", "Nb", "Nb", "Nb", "Nb", "B", "B", "B", "B", "B", "B", "B", "B", "Nb", "Nb", "Nb", "Nb", "Nb", "Nb", "Nb", "Nb", "B", "B", "B", "B", "B", "B", "B", "B", "Nb", "Nb", "Nb", "Nb"], "cartesian_positions_angstrom": [[1.497, 5.581, -16.965], [-0.733, 7.809, -16.968], [-0.73, 3.34, -16.956], [-2.969, 5.581, -16.96], [-2.971, 3.341, -16.168], [-0.731, 5.578, -16.171], [-0.734, 1.109, -16.164], [1.499, 3.347, -16.162], [-1.851, 4.459, -15.279], [2.616, 4.463, -15.286], [0.381, 6.694, -15.252], [0.385, 2.226, -15.193], [-1.854, 2.225, -14.351], [-4.092, 4.45, -14.341], [0.382, 4.468, -14.335], [-1.844, 6.698, -14.344], [2.606, 4.428, -12.319], [-1.852, 4.497, -12.327], [0.455, 6.697, -12.187], [2.176, 2.222, -10.106], [0.281, 6.7, -9.294], [-0.368, 2.234, -9.362], [0.009, 0.108, -7.831], [0.009, 4.357, -7.83], [2.234, 4.468, -6.376], [-2.234, 4.468, -6.376], [2.234, 2.234, -4.653], [2.234, 6.702, -4.653], [0.0, 6.702, -2.929], [0.0, 2.234, -2.929], [0.0, 0.0, -1.464], [0.0, 4.468, -1.464], [2.234, 4.468, 0.0], [-2.234, 4.468, 0.0], [2.234, 2.234, 1.724], [2.234, 6.702, 1.724], [0.0, 6.702, 3.447], [0.0, 2.234, 3.447], [0.0, 0.0, 4.912], [0.0, 4.468, 4.912], [2.234, 4.468, 6.376], [-2.234, 4.468, 6.376], [2.242, 2.234, 8.12], [2.242, 6.702, 8.121], [0.007, 6.913, 9.861], [0.01, 2.03, 9.861], [0.008, 4.472, 10.296], [2.228, 4.491, 12.662], [-2.192, 4.48, 12.664], [0.019, 4.485, 14.614], [0.019, 0.019, 14.599], [-2.216, 2.253, 14.605], [2.252, 2.253, 14.605], [0.02, 2.251, 15.446], [0.016, 6.724, 15.448], [2.258, 4.482, 15.555], [-2.223, 4.491, 15.558], [-1.093, 1.137, 16.413], [1.134, 3.365, 16.417], [-3.338, 3.369, 16.414], [-1.097, 5.608, 16.417], [1.131, 1.139, 17.227], [-1.096, 3.367, 17.223], [3.372, 3.368, 17.228], [1.133, 5.607, 17.221], [-1.098, 1.136, 19.103], [-3.333, 3.37, 19.103], [1.136, 3.37, 19.102], [-1.099, 5.604, 19.104], [3.368, 3.371, 19.866], [1.137, 5.602, 19.866], [1.136, 1.135, 19.865], [-1.099, 3.371, 19.865], [0.019, 0.019, 20.88], [-2.216, 2.254, 20.88], [2.252, 2.254, 20.879], [0.019, 4.487, 20.879], [0.019, 6.722, 21.635], [2.253, 4.489, 21.641], [-2.216, 4.486, 21.64], [0.017, 2.252, 21.636]]}}, {"contact_face": "(110)", "contact_strains_percent": [1.4, -0.2], "area_angstrom2": 59.9, "formula": "B32Cd12Nb39Te28Zn13", "electron_barrier_eV": 1.14, "hole_barrier_eV": 0.33, "interface_energy_J_per_m2": 1.86, "depth_of_the_deepest_atom_whose_bonding_differs_from_the_bulks_angstrom": 3.4, "k_mesh": [4, 4, 1], "largest_force_eV_per_angstrom": 0.096, "relaxation_settled": true, "thickest_mixed_layer_angstrom": 0.1, "contact_atoms": 71, "contact_atoms_over_3.6_angstrom_from_the_semiconductors": 52, "structure_from_the_learned_potential": {"lattice_angstrom": [[4.468, 4.468, 0.0], [-8.936, 4.468, 0.0], [-1.053, 2.973, 41.844]], "species": ["Nb", "Nb", "Nb", "Nb", "B", "B", "B", "B", "B", "B", "B", "B", "Nb", "Nb", "Nb", "Nb", "Zn", "Nb", "Nb", "Nb", "Te", "Te", "Te", "Te", "Cd", "Cd", "Cd", "Te", "Te", "Te", "Zn", "Zn", "Zn", "Te", "Te", "Te", "Cd", "Cd", "Cd", "Te", "Te", "Te", "Zn", "Zn", "Zn", "Te", "Te", "Te", "Cd", "Cd", "Cd", "Te", "Te", "Te", "Zn", "Zn", "Zn", "Te", "Te", "Te", "Cd", "Cd", "Cd", "Te", "Te", "Te", "Zn", "Te", "Zn", "Te", "Zn", "Te", "Nb", "Nb", "Nb", "Nb", "Nb", "Nb", "Nb", "Nb", "B", "B", "B", "B", "B", "B", "B", "B", "Nb", "Nb", "Nb", "Nb", "Nb", "Nb", "Nb", "Nb", "B", "B", "B", "B", "B", "B", "B", "B", "Nb", "Nb", "Nb", "Nb", "Nb", "Nb", "Nb", "Nb", "B", "B", "B", "B", "B", "B", "B", "B", "Nb", "Nb", "Nb", "Nb"], "cartesian_positions_angstrom": [[-2.041, 2.484, -17.417], [0.212, 4.704, -17.404], [-3.157, 8.074, -17.379], [-5.401, 5.841, -17.373], [-0.378, 0.821, -16.507], [-1.552, 6.461, -16.506], [-3.792, 4.225, -16.499], [1.836, 3.092, -16.488], [0.05, 2.66, -16.174], [2.262, 4.876, -16.158], [-3.334, 6.007, -16.156], [-5.571, 3.774, -16.131], [-1.75, 4.414, -15.3], [-3.987, 2.185, -15.274], [-7.362, 5.582, -15.154], [-5.101, 7.802, -15.162], [-1.194, 1.714, -14.532], [1.026, 3.902, -14.438], [-2.33, 7.197, -14.417], [-4.576, 5.046, -14.413], [-2.951, 3.39, -12.899], [-0.643, 5.504, -12.882], [2.869, 4.321, -12.419], [-6.423, 4.58, -12.389], [0.578, 2.162, -12.16], [-4.013, 6.69, -11.982], [-2.354, 2.035, -10.153], [0.218, 2.271, -9.332], [-4.658, 6.664, -9.298], [-0.418, 6.714, -9.296], [-4.46, 4.455, -7.87], [0.051, -0.081, -7.894], [-0.006, 4.564, -7.814], [-6.702, 4.468, -6.376], [2.234, 4.468, -6.376], [-2.234, 4.468, -6.376], [-2.234, 6.702, -4.653], [-6.702, 6.702, -4.653], [-2.234, 2.234, -4.653], [-4.468, 2.234, -2.929], [-4.468, 6.702, -2.929], [0.0, 2.234, -2.929], [-4.468, 4.468, -1.464], [0.0, 0.0, -1.464], [0.0, 4.468, -1.464], [-6.702, 4.468, 0.0], [2.234, 4.468, 0.0], [-2.234, 4.468, 0.0], [-2.234, 6.702, 1.724], [-6.702, 6.702, 1.724], [-2.234, 2.234, 1.724], [-4.468, 2.234, 3.447], [-4.468, 6.702, 3.447], [0.0, 2.234, 3.447], [-4.468, 4.468, 4.912], [0.0, 0.0, 4.912], [0.0, 4.468, 4.912], [-6.702, 4.468, 6.376], [2.234, 4.468, 6.376], [-2.234, 4.468, 6.376], [-2.13, 6.715, 8.155], [-6.608, 6.705, 8.061], [-2.446, 2.277, 8.141], [-4.428, 6.341, 9.735], [-0.023, 2.324, 9.701], [-0.017, 6.353, 9.979], [-4.53, 8.781, 10.223], [-6.825, 4.68, 12.347], [0.262, 2.258, 12.364], [2.558, 4.272, 12.496], [-4.442, 2.438, 12.597], [-2.445, 4.776, 12.61], [-1.795, 1.957, 14.32], [0.409, 4.178, 14.33], [-4.888, 5.07, 14.331], [-2.717, 7.24, 14.338], [1.104, 1.248, 15.064], [3.369, 3.457, 15.142], [-4.488, 2.384, 15.368], [-2.241, 4.605, 15.43], [-6.249, 4.136, 16.039], [1.59, 5.245, 16.072], [-4.022, 6.374, 16.084], [-0.634, 3.001, 16.102], [-5.806, 5.914, 16.371], [-3.558, 8.16, 16.372], [-2.438, 2.551, 16.502], [-0.188, 4.805, 16.508], [-0.813, 0.941, 17.295], [1.423, 3.178, 17.296], [-1.96, 6.562, 17.371], [-4.203, 4.319, 17.37], [-4.771, 7.131, 18.242], [0.83, 6.002, 18.29], [-7.006, 4.898, 18.233], [-1.402, 3.765, 18.294], [2.436, 4.395, 19.164], [-5.404, 3.297, 19.197], [0.205, 2.157, 19.165], [-3.169, 5.53, 19.197], [0.656, 3.94, 19.533], [-2.729, 7.326, 19.547], [-1.578, 1.706, 19.533], [-4.965, 5.09, 19.547], [-1.106, 5.704, 20.448], [0.015, 0.115, 20.442], [-3.34, 3.47, 20.448], [2.248, 2.348, 20.442], [-3.931, 6.294, 21.352], [1.66, 5.171, 21.351], [-6.165, 4.061, 21.358], [-0.573, 2.937, 21.351], [3.258, 3.572, 22.262], [-4.549, 2.445, 22.26], [1.024, 1.338, 22.261], [-2.316, 4.68, 22.262], [1.473, 3.123, 22.619], [-1.873, 6.468, 22.616], [-0.761, 0.891, 22.62], [-4.104, 4.236, 22.616], [-0.266, 4.862, 23.534], [-3.625, 8.219, 23.533], [-2.494, 2.633, 23.534], [-5.856, 5.987, 23.537]]}, "structure_relaxed_in_r2scan": {"lattice_angstrom": [[4.468, 4.468, 0.0], [-8.936, 4.468, 0.0], [-1.072, 2.994, 41.846]], "species": ["Nb", "Nb", "Nb", "Nb", "B", "B", "B", "B", "B", "B", "B", "B", "Nb", "Nb", "Nb", "Nb", "Zn", "Nb", "Nb", "Nb", "Te", "Te", "Te", "Te", "Cd", "Cd", "Cd", "Te", "Te", "Te", "Zn", "Zn", "Zn", "Te", "Te", "Te", "Cd", "Cd", "Cd", "Te", "Te", "Te", "Zn", "Zn", "Zn", "Te", "Te", "Te", "Cd", "Cd", "Cd", "Te", "Te", "Te", "Zn", "Zn", "Zn", "Te", "Te", "Te", "Cd", "Cd", "Cd", "Te", "Te", "Te", "Zn", "Te", "Zn", "Te", "Zn", "Te", "Nb", "Nb", "Nb", "Nb", "Nb", "Nb", "Nb", "Nb", "B", "B", "B", "B", "B", "B", "B", "B", "Nb", "Nb", "Nb", "Nb", "Nb", "Nb", "Nb", "Nb", "B", "B", "B", "B", "B", "B", "B", "B", "Nb", "Nb", "Nb", "Nb", "Nb", "Nb", "Nb", "Nb", "B", "B", "B", "B", "B", "B", "B", "B", "Nb", "Nb", "Nb", "Nb"], "cartesian_positions_angstrom": [[-2.039, 2.478, -17.423], [0.212, 4.704, -17.422], [-3.142, 8.058, -17.402], [-5.386, 5.831, -17.41], [-0.388, 0.82, -16.505], [-1.552, 6.468, -16.523], [-3.79, 4.234, -16.511], [1.835, 3.085, -16.508], [0.053, 2.673, -16.179], [2.253, 4.87, -16.164], [-3.316, 5.998, -16.18], [-5.556, 3.771, -16.157], [-1.734, 4.402, -15.313], [-3.974, 2.19, -15.275], [-7.338, 5.534, -15.232], [-5.096, 7.761, -15.227], [-1.154, 1.706, -14.513], [1.064, 3.867, -14.434], [-2.315, 7.203, -14.434], [-4.589, 5.06, -14.442], [-2.97, 3.445, -12.949], [-0.636, 5.516, -12.93], [2.939, 4.359, -12.439], [-6.474, 4.632, -12.44], [0.58, 2.268, -12.059], [-3.954, 6.66, -12.002], [-2.357, 1.999, -10.175], [0.184, 2.284, -9.259], [-4.707, 6.665, -9.324], [-0.419, 6.72, -9.32], [-4.455, 4.462, -7.879], [0.046, -0.111, -7.876], [-0.01, 4.603, -7.795], [-6.702, 4.468, -6.376], [2.234, 4.468, -6.376], [-2.234, 4.468, -6.376], [-2.234, 6.702, -4.653], [-6.702, 6.702, -4.653], [-2.234, 2.234, -4.653], [-4.468, 2.234, -2.929], [-4.468, 6.702, -2.929], [0.0, 2.234, -2.929], [-4.468, 4.468, -1.464], [0.0, 0.0, -1.464], [0.0, 4.468, -1.464], [-6.702, 4.468, 0.0], [2.234, 4.468, 0.0], [-2.234, 4.468, 0.0], [-2.234, 6.702, 1.724], [-6.702, 6.702, 1.724], [-2.234, 2.234, 1.724], [-4.468, 2.234, 3.447], [-4.468, 6.702, 3.447], [0.0, 2.234, 3.447], [-4.468, 4.468, 4.912], [0.0, 0.0, 4.912], [0.0, 4.468, 4.912], [-6.702, 4.468, 6.376], [2.234, 4.468, 6.376], [-2.234, 4.468, 6.376], [-2.14, 6.72, 8.146], [-6.597, 6.706, 8.045], [-2.446, 2.282, 8.141], [-4.426, 6.304, 9.728], [-0.014, 2.284, 9.709], [-0.019, 6.329, 9.987], [-4.567, 8.735, 10.213], [-6.846, 4.724, 12.404], [0.253, 2.26, 12.354], [2.571, 4.256, 12.478], [-4.508, 2.529, 12.55], [-2.431, 4.774, 12.602], [-1.765, 1.878, 14.362], [0.478, 4.148, 14.372], [-4.847, 5.051, 14.333], [-2.694, 7.204, 14.333], [1.083, 1.277, 15.063], [3.341, 3.489, 15.174], [-4.472, 2.373, 15.352], [-2.23, 4.601, 15.434], [-6.236, 4.128, 16.06], [1.604, 5.237, 16.107], [-4.008, 6.372, 16.09], [-0.627, 2.997, 16.12], [-5.787, 5.9, 16.351], [-3.535, 8.144, 16.353], [-2.424, 2.552, 16.494], [-0.186, 4.795, 16.505], [-0.816, 0.954, 17.334], [1.416, 3.184, 17.336], [-1.949, 6.556, 17.383], [-4.194, 4.319, 17.381], [-4.762, 7.125, 18.228], [0.842, 5.997, 18.295], [-7.0, 4.898, 18.226], [-1.391, 3.764, 18.308], [2.432, 4.405, 19.172], [-5.41, 3.308, 19.195], [0.203, 2.167, 19.176], [-3.171, 5.538, 19.188], [0.658, 3.949, 19.532], [-2.727, 7.329, 19.534], [-1.576, 1.711, 19.531], [-4.961, 5.097, 19.532], [-1.116, 5.714, 20.458], [0.006, 0.125, 20.452], [-3.352, 3.483, 20.454], [2.24, 2.359, 20.456], [-3.93, 6.301, 21.336], [1.663, 5.176, 21.342], [-6.162, 4.067, 21.342], [-0.574, 2.945, 21.343], [3.253, 3.583, 22.262], [-4.569, 2.465, 22.251], [1.02, 1.348, 22.26], [-2.335, 4.703, 22.257], [1.471, 3.132, 22.619], [-1.881, 6.485, 22.615], [-0.764, 0.899, 22.617], [-4.113, 4.25, 22.611], [-0.294, 4.886, 23.535], [-3.638, 8.235, 23.52], [-2.521, 2.661, 23.534], [-5.871, 6.003, 23.528]]}}], "notes_on_the_results": {"notes": ["in cells 1 and 2 the two interfaces together are rich in the semiconductor's anions, as the search could choose among a face's endings and add atoms; a real contact with fewer to draw on could have another barrier", "at hole barriers under −0.02 eV the Fermi level is inside r²SCAN's own valence band, whose holes may hold the barrier up", "the search could add or remove atoms at the chemical potentials given, as if from a reservoir, and the interface energy includes what that gained; had the two crystals been their only source, with pure elements left over or the alloy's proportions shifted, the same cells would give 2.21 J/m², or less if those elements reacted in turn", "along (001) this ordered alloy is a stack of pure planes, and the search tried only three of each face's four endings, so which parent compound's layer meets the contact, and a surplus of up to a plane, may come from that limit or from only a slight preference"]}, "run_times": ["structure search with the learned potential PET-MAD, 3 runs (81 to 124 atoms): 422 to 591 s each on 16 vCPUs (AMD EPYC).", "r²SCAN relaxation in our DFT code, 2 runs (81 to 124 atoms): 48 to 141 s each on 16 vCPUs (AMD EPYC).", "r²SCAN single point in our DFT code (81 atoms): 206 s on 16 vCPUs (AMD EPYC).", "r²SCAN single point in our DFT code (124 atoms): 233 s on 16 vCPUs (AMD EPYC)."]}